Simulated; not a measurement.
{"formula": "KCrW2O8", "space_group": "P-3m1", "property": "relaxed structure and formation energy", "method": {"name": "r²SCAN+U (U = 1 eV on Cr and 3 eV on W)", "program": "dft", "known_error": "On oxides and halides with a U in our tests, it missed measured formation enthalpies by 0.03 eV per atom and volumes by 1% on average. Its competing phases and elements may have used any of our builds. Put on one zero, their energies agreed within 0.13 meV per atom in nine of ten, but about one magnetic run in fifty ended in another state."}, "notes": ["The values with spin–orbit coupling rest on a further run, with no atom moved and the spins started along c. All the others leave it out.", "The hull is built from a list of measured and predicted phases of these elements, in the same method. Most of those were relaxed by a learned potential and then loosely by DFT, which in a few left the potential's cell as it was.", "The energies of the metals with a U, and of O₂, F₂ and Cl₂, each have a shift that is fitted to measured formation enthalpies.", "A label such as O1 counts that element's sites, in the structure's order.", "The formation energy is relative to bcc K, Cr's fitted energy, W's fitted energy and O₂'s fitted energy.", "Our list of phases has no other structure of this formula, so none was compared.", "Its gap is called direct or indirect in the zone of the magnetic cell, which is twice as large as the crystal's primitive cell and folds its bands.", "The formation energy isn't corrected for spin–orbit coupling.", "In our tests on oxides, the gap in r²SCAN with a U missed measured ones by 0.5 eV on average, and was about as often too wide as too narrow.", "r²SCAN+U can choose the wrong magnetic order, or give one to a crystal that really has none."], "structure": {"cell": {"a": 5.673, "c": 7.009}, "sites": [["K", "1a", 0, 0, 0], ["Cr", "1b", 0, 0, 0.5], ["W", "2d", "1/3", "2/3", 0.2549], ["O", "2d", "1/3", "2/3", 1.0064], ["O", "6i", 0.1605, 0.8395, 0.3342]], "relaxed_in": "r²SCAN+U (U = 1 eV on Cr and 3 eV on W)", "before_relaxation": {"source": "a calculated one from the Open Quantum Materials Database", "space_group": "P-3m1", "cell": {"a": 5.678, "c": 6.824}, "sites": [["K", "1a", 0, 0, 0], ["Cr", "1b", 0, 0, 0.5], ["W", "2d", "1/3", "2/3", 0.2441], ["O", "2d", "1/3", "2/3", 0.9854], ["O", "6i", 0.1602, 0.8398, 0.3277]]}}, "values": {"formation_energy_eV_per_atom": -2.266, "energy_above_hull_meV_per_atom": 35, "band_gap_eV": 3.37, "gap_is_direct": false, "least_direct_gap_eV": 3.52, "density_g_per_cm3": 4.99, "volume_Å3_per_atom": 16.28, "magnetic_order": "antiferromagnetic", "kind_of_order_is_decided_in_this_method": true, "net_moment_μB_per_formula_unit": 0.0, "band_gap_with_spin_orbit_eV": 3.32, "dimensions_of_bonding": 3, "is_polar": false, "nearest_neighbours_Å": {"W–O": 1.74, "Cr–O": 1.96, "K–O": 2.82}, "neighbours": {"K": "12 O (6 at 2.82 and 6 at 3.28 Å)", "Cr": "6 O at 1.96 Å [CrO₆ octahedron]", "W": "4 O (1 at 1.74 and 3 at 1.79 Å) [WO₄ tetrahedron]", "O1": "1 W at 1.74 Å and 3 K at 3.28 Å", "O2": "1 W at 1.79 Å, 1 Cr at 1.96 Å (W–O–Cr 162°) and 1 K at 2.82 Å"}, "shortest_distances_of_other_pairs_Å": {"K–Cr": 3.5, "Cr–W": 3.7, "K–W": 3.73}, "lowest_mixture_of_other_formulas": [{"formula": "K2W4O13", "space_group": "P1", "share_of_atoms": 0.396, "formation_energy_eV_per_atom": -2.277, "structure_is_from": "the Materials Project"}, {"formula": "Cr2WO6", "space_group": "P4_2/mnm", "share_of_atoms": 0.375, "formation_energy_eV_per_atom": -2.315, "structure_is_from": "the Materials Project"}, {"formula": "K2W2O7", "space_group": "P2_1/c", "share_of_atoms": 0.229, "formation_energy_eV_per_atom": -2.32, "structure_is_from": "the Materials Project"}], "energy_above_that_mixture_meV_per_atom": 35}, "notes_on_the_results": {"notes": ["DFT reaches this structure both by itself and after a learned potential has taken the relaxation's first steps. No distortion of lower symmetry was looked for, except any that an order of spins or orbitals brings, so the crystal may be unstable against one.", "Through its 6 O, Cr shares corners with 6 W. Through its 4 O, W shares corners with 3 Cr. That count leaves out K.", "Occupations of the d shells' natural orbitals, out of 1 for each spin, with U = 1 eV on Cr and 3 eV on W: Cr, majority 0.97, 0.96 × 2, 0.28 × 2 and minority 0.23 × 2, 0.09 × 3; W, 0.39, 0.38 × 2, 0.36, 0.35 in both spins."]}, "run_times": {"relaxation_and_ground_state": ["The learned potential PET-OMat, first guess at the structure, which DFT may not use (12 atoms): 8 s on 4 vCPUs (Intel Xeon).", "r²SCAN+U single point, 7 runs: from 7 s (12 atoms, 4×4×4 k-mesh, light settings) to 33 s (12 atoms, 288 k-points, spin-polarised) on 4 vCPUs (Intel Xeon), summing to 1.8 min.", "r²SCAN+U single point, 3 runs (24 atoms, spin-polarised): from 6 s (32 k-points, light settings) to 28 s (144 k-points) on 16 vCPUs, summing to 42 s.", "r²SCAN+U relaxation (12 atoms, 4×4×4 k-mesh, spin-polarised, 7 steps): 17 s on 16 vCPUs (Intel Xeon).", "r²SCAN+U relaxation (12 atoms, 36 k-points, spin-polarised, 6 steps): 19 s on 4 vCPUs (Intel Xeon).", "r²SCAN+U single point with band energies, 4 runs (24 atoms, spin-polarised): from 14 s (24 k-points, bands at 11 k-points) to 63 s (144 k-points, bands at 43 k-points) on 16 vCPUs (Intel Xeon), summing to 2.4 min.", "r²SCAN+U+SOC single point with band energies (24 atoms, 24 k-points, bands at 11 k-points): 16 s on 16 vCPUs (AMD EPYC).", "Together these used 67 vCPU-minutes."]}}